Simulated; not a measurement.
{"series": "Capture at the (+1/0) level of Si_Ga in crystalline InGaZnO₄, with Ga and Zn ordered in rows, alone and with a neighbouring defect", "what_changes": "the neighbour", "about": "These values are gathered from the members' own records, and the series may have further members that aren't given here. A pair of members is compared in the methods that have both. The methods disagree on it if two put it in opposite orders, each by more than any stated margin, and it's otherwise too close to tell if one is within that margin. Signs are counted likewise. A percentage is null where the mean size is within the margin. Agreement between methods doesn't show that they're right.", "quantities": [{"quantity": "the level above the valence band, in eV", "methods_and_checks": ["DFT, in supercells of 120 to 224 sites, with the screened hybrid HSE06, r²SCAN with 1/ε∞ of exact exchange (DD-r²SCAN), the middle-range hybrid HISS and plain r²SCAN. Each has its own band edges and its own curves, along the line between the two charges' minima. A small v is a vacancy. HSE06's levels passed their lab check, missing 55 measured ones, mostly in Si, Ge and GaN, by 0.13 eV on average (10% of the gap), while HISS's and r²SCAN's failed it. HSE06's differences within a host missed by 0.14 eV, nearly their own mean size, its only three in oxides were about 0.4 eV too shallow, and no gate oxide or silicon nitride was checked."], "members": [{"member": "Si_Ga–v_Ga", "note": "0 is never the stable charge. Its own record has further notes.", "HSE06": 1.61, "DD-r²SCAN": 2.19, "HISS": 2.16}, {"member": "Li_Zn–Si_Ga", "HSE06": 0.42, "DD-r²SCAN": 1.09, "HISS": 0.98}, {"member": "N_O–Si_Ga", "note": "It lies on site 3 of O's 4 kinds (2 Ga and 2 Zn at a mean 2.03 Å in the crystal).", "HSE06": 1.52, "DD-r²SCAN": 2.21, "HISS": 2.16, "r²SCAN": 0.68}, {"member": "Si_Ga–F_i", "note": "Its own record has further notes. It's outside the gap in r²SCAN. The search for starts, in HSE06 or r²SCAN, met a state well under its own lowest Si_Ga–F_i(+1), at this charge or another, in which the host had rearranged further or another defect had formed. That state wasn't taken as a start. The search for starts, in HSE06 or r²SCAN, met a state well under its own lowest Si_Ga–F_i(0), at this charge or another, in which the host had rearranged further or another defect had formed. That state wasn't taken as a start.", "DD-r²SCAN": 1.34, "HISS": 1.25, "r²SCAN": -0.13}, {"member": "Si_Ga–Zn_Ga", "note": "It's outside the gap in r²SCAN.", "HSE06": 0.32, "DD-r²SCAN": 0.96, "HISS": 0.84, "r²SCAN": -0.07}]}, {"quantity": "the mean of the two charges' relaxation energies, in eV", "methods_and_checks": ["DFT, in supercells of 120 to 224 sites, with the screened hybrid HSE06, r²SCAN with 1/ε∞ of exact exchange (DD-r²SCAN), the middle-range hybrid HISS and plain r²SCAN. Each has its own band edges and its own curves, along the line between the two charges' minima. A small v is a vacancy. These missed their lab check: 20 in HSE06, mostly in GaN, were too large by 0.17 eV on average (53% of their mean), as an offset and not a factor, though changes within a host were good to 28%."], "members": [{"member": "Si_Ga–v_Ga", "note": "0 is never the stable charge. Its own record has further notes.", "HSE06": 1.47, "DD-r²SCAN": 1.57, "HISS": 1.64, "r²SCAN": 1.05}, {"member": "Li_Zn–Si_Ga", "note": "HSE06's, DD-r²SCAN's and HISS's rest on an extended curve.", "HSE06": 1.35, "DD-r²SCAN": 1.5, "HISS": 1.6}, {"member": "N_O–Si_Ga", "note": "It lies on site 3 of O's 4 kinds (2 Ga and 2 Zn at a mean 2.03 Å in the crystal).", "HSE06": 1.19, "DD-r²SCAN": 1.29, "HISS": 1.35, "r²SCAN": 0.94}, {"member": "Si_Ga–F_i", "note": "Its own record has further notes. HSE06's and r²SCAN's rest on an extended curve.", "HSE06": 1.56, "DD-r²SCAN": 1.68, "HISS": 1.81, "r²SCAN": 0.99}, {"member": "Si_Ga–Zn_Ga", "note": "HSE06's and r²SCAN's rest on an extended curve.", "HSE06": 0.89, "DD-r²SCAN": 1.09, "HISS": 1.22}]}, {"quantity": "the classical barrier to capturing an electron, in eV, where the level is in the gap and the curves give one under 2.5", "methods_and_checks": ["DFT, in supercells of 120 to 224 sites, with the screened hybrid HSE06, r²SCAN with 1/ε∞ of exact exchange (DD-r²SCAN), the middle-range hybrid HISS and plain r²SCAN. Each has its own band edges and its own curves, along the line between the two charges' minima. A small v is a vacancy. These missed their lab check: half of 16 in HSE06 were 0.12 to 2.3 eV where the measured activation energy is under 0.09, so a high one doesn't show that the real capture is slow."], "members": [{"member": "Si_Ga–v_Ga", "note": "0 is never the stable charge. Its own record has further notes.", "HSE06": 0.0, "DD-r²SCAN": 0.01, "HISS": 0.01, "r²SCAN": 0.0}, {"member": "Li_Zn–Si_Ga"}, {"member": "N_O–Si_Ga", "note": "It lies on site 3 of O's 4 kinds (2 Ga and 2 Zn at a mean 2.03 Å in the crystal).", "HSE06": 0.01, "DD-r²SCAN": 0.07, "HISS": 0.06, "r²SCAN": 0.0}, {"member": "Si_Ga–F_i", "note": "Its own record has further notes.", "HSE06": 0.04}, {"member": "Si_Ga–Zn_Ga"}]}, {"quantity": "the classical barrier to capturing a hole, in eV, where the level is in the gap and the curves give one under 2.5", "methods_and_checks": ["DFT, in supercells of 120 to 224 sites, with the screened hybrid HSE06, r²SCAN with 1/ε∞ of exact exchange (DD-r²SCAN), the middle-range hybrid HISS and plain r²SCAN. Each has its own band edges and its own curves, along the line between the two charges' minima. A small v is a vacancy. These missed their lab check: half of 16 in HSE06 were 0.12 to 2.3 eV where the measured activation energy is under 0.09, so a high one doesn't show that the real capture is slow."], "members": [{"member": "Si_Ga–v_Ga", "note": "0 is never the stable charge. Its own record has further notes. HSE06's, DD-r²SCAN's and HISS's rest on an extended curve.", "HSE06": 0.01, "HISS": 0.07, "r²SCAN": 0.02}, {"member": "Li_Zn–Si_Ga", "note": "HSE06's, DD-r²SCAN's and HISS's rest on an extended curve.", "DD-r²SCAN": 0.03, "HISS": 0.08}, {"member": "N_O–Si_Ga", "note": "It lies on site 3 of O's 4 kinds (2 Ga and 2 Zn at a mean 2.03 Å in the crystal).", "HSE06": 0.06, "r²SCAN": 0.01}, {"member": "Si_Ga–F_i", "note": "Its own record has further notes. HSE06's and DD-r²SCAN's rest on an extended curve.", "DD-r²SCAN": 0.0, "HISS": 0.04}, {"member": "Si_Ga–Zn_Ga", "note": "HSE06's, DD-r²SCAN's and HISS's rest on an extended curve.", "HSE06": 0.06, "DD-r²SCAN": 0.0, "HISS": 0.02}]}]}